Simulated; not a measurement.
{"formula": "SbSe2", "space_group": "C2/m", "property": "self-trapping of a carrier as a small polaron", "of": {"carrier": "electron"}, "method": {"name": "r²SCAN+rVV10 supercell at one k-point, searched from several distortions in PBEsol, with the carrier's self-interaction avoided by taking its energy from an orbital of the distorted, neutral cell and its forces from a run with a twentieth of it, and corrected for the cell's size", "program": "VASP 6.6.1, with our DFT code for the permittivities, and pydefect 0.10.1 for the correction", "known_error": "In 34 cases in oxides and halides, of which only three were free holes, it agreed with measurement on whether a carrier traps itself."}, "notes": ["A starting distortion around a single atom was calculated for Sb, and for no other element.", "The values leave out spin–orbit coupling.", "The remaining notes are on the crystal's structure and ground state.", "Without spin–orbit coupling, a narrow gap in r²SCAN+rVV10 of a compound of Sb, Te, Hg or Tl can be too wide as well as too narrow."], "caution": "The crystal's structure or ground state is in some doubt; see the notes after the results.", "values": {"trapping_energy_eV": 0.0}, "structure": {"cell": {"a": 11.287, "b": 4.031, "c": 7.951, "beta": 109.73}, "sites": [["Sb", "4i", 0.1056, 0, 0.3264], ["Se", "4i", 0.3463, 0, 0.3961], ["Se", "4i", 0.389, 0, 0.927]], "relaxed_in": "r²SCAN+rVV10", "starting_structure": "a calculated one from the Alexandria database"}, "ground_state": {"method": "r²SCAN+rVV10", "program": "our DFT code", "energy_above_hull_meV_per_atom": 10, "magnetic_order": "none"}, "notes_on_the_results": {"notes": ["The supercell has 48 atoms, and its images lie 11.3 Å apart. In that cell, at one mean-value k-point, away from Γ, VASP relaxed four starting distortions with PBEsol, and then with r²SCAN+rVV10 the lowest that stayed localised and the likeliest that didn't. In r²SCAN+rVV10, at that k-point, the undistorted cell's lowest empty orbital is 54% on Sb and 46% on Se, counting only what lies within spheres about the atoms, which would miss much of it if it is s-like. The electron's level is the energy of the lowest empty orbital of the distorted, neutral cell.", "A localised electron is only metastable, and costs 0.08 eV more than a free one at the conduction-band bottom. So the trapping energy is given as 0, though that cost is within this method's error. Its level lies 0.78 eV below that edge, and the distortion costs 0.86 eV.", "The carrier is shared by two Se that were already bonded, and hold 36% of its orbital each. Their bond lengthens from 2.38 to 2.89 Å. The first Se's 2 bonds to Sb, of 2.86 Å, shorten by 0.12 Å.", "These energies already include pydefect's correction for the cell's small size, mostly for the ions' polarisation beyond it. It lowers the electron's energy by 0.14 eV and deepens its level by 0.26 eV, but those parts depend on the supercell, and only the totals belong to the crystal. The correction uses a high-frequency permittivity of 7.6 to 15.1 by axis, and a static permittivity of 9 to over 200 by axis.", "The remaining notes are on the crystal's structure and ground state.", "The crystal lies 10 meV per atom above another structure of this formula, one built by analogy with a form of BiSe₂, in space group C2/m too but with its atoms arranged differently."]}, "run_times": {"this_property": ["Our DFT code, r²SCAN single point, 2 runs (6 atoms): 6 s (60 k-points) and 11 s (240 k-points) on 4 vCPUs (AMD EPYC).", "Our DFT code, r²SCAN single point with band energies, 5 runs (6 atoms, 60 k-points): from 6 s (bands at 11 k-points) to 11 s (bands at 114 k-points) on 4 vCPUs (AMD EPYC), summing to 42 s.", "Our DFT code, r²SCAN DFPT Γ-point phonons, permittivity and Born charges with their ground state (6 atoms, 144 k-points, 450-point k-mesh for the density and further k-points of its own for the field's response): 95 s on 16 vCPUs (AMD EPYC).", "Our DFT code, r²SCAN DFPT Γ-point phonons with their ground state (6 atoms, 576 k-points): 47 s on 16 vCPUs (AMD EPYC).", "pydefect, finite-size charge corrections, 2 runs: 4 to 11 s each on 4 vCPUs (AMD EPYC)."]}}